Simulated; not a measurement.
{"formula": "Li2SrUF8", "space_group": "I-4", "property": "effective masses", "method": {"name": "r²SCAN+U without spin–orbit coupling or phonons, as the bare bands' conductivity masses, averaged over each edge's carriers at 300 K", "program": "The DFT code and BoltzTraP2 26.3.1"}, "notes": ["A carrier's mass is the harmonic mean over directions.", "The distance to the next band is the least at one k-point, among the states within 0.1 eV of the edge.", "The masses are averaged over magnetic domains.", "A density-of-states mass is that of one band with both spins which would hold as many carriers.", "The moments are held in their order, which a real crystal may have lost at 300 K. Another order, even of nearly the same energy, can halve or double a heavy mass.", "Values are capped at 50 mₑ. A heavier mass is only rough, and the interpolation's noise can make it far too light.", "These masses can depend strongly on the U, and with the same U two codes differed by a quarter in one of our tests. Real carriers in such a crystal may hop as small polarons, which are left out.", "In reality an actinide's 5f bands are much changed by spin–orbit coupling and by correlation, which are left out, so the figures for any edge that is made of them are only a rough guide.", "Coordinates of k are in the reciprocal axes of the conventional cell.", "The remaining notes are on the crystal's structure and ground state.", "The ground state's moments on uranium are the spins alone, without the orbital moments that spin–orbit coupling brings. The real moments on uranium, and their order, may be quite different, or they may vanish.", "In our tests on UO₂, CeO₂ and CeF₃, the gap in r²SCAN+U was about 1 to 3 eV too narrow (against the measured gaps in Chen and Kaltsoyannis, J. Phys. Chem. C 126, 11426, 2022; Lukens et al., Chemical Science, 2023; and Itoh et al., Journal of Luminescence, 2009).", "With spin–orbit coupling a gap in r²SCAN+U is usually too narrow, so it needn't be nearer the real one than the gap without.", "r²SCAN+U can choose the wrong magnetic order, or give one to a crystal that really has none."], "caution": "Some of these results are doubtful; see the notes after them.", "structure": {"cell": {"a": 5.276, "c": 11.419}, "sites": [["Li", "2a", 0, 0, 0], ["Li", "2c", 0, 0.5, 0.25], ["Sr", "2b", 0, 0, 0.5], ["U", "2d", 0, 0.5, 0.75], ["F", "8g", 0.1416, 0.2716, 0.9123], ["F", "8g", 0.1658, 0.7788, 0.3205]], "relaxed_in": "r²SCAN+U (U = 1 eV on uranium)", "starting_structure": "a calculated one from the Alexandria database"}, "values": {"electron_mass_mₑ": "over 50", "electron_masses_by_direction_mₑ": {"in the ab plane": "over 50", "along c": "over 50"}, "electron_density_of_states_mass_mₑ": 32, "effective_density_of_conduction_states_at_300_K_per_cm3": 4.5e+21, "conduction_bottom_at": "zone-boundary point k = (0.5, 0, 0.5)", "distance_to_the_next_conduction_band_of_its_spin_eV": 0.24, "distance_to_the_conduction_bottom_of_the_other_spin_eV": 1.01, "hole_mass_mₑ": "over 50", "hole_masses_by_direction_mₑ": {"in the ab plane": "over 50", "along c": "over 50"}, "hole_density_of_states_mass_mₑ": 29, "effective_density_of_valence_states_at_300_K_per_cm3": 3.9e+21, "valence_top_at": "zone-boundary point k = (0, 0, 1)", "distance_to_the_next_valence_band_of_its_spin_eV": 0.16, "distance_to_the_valence_top_of_the_other_spin_eV": "over 3"}, "ground_state": {"method": "r²SCAN+U", "program": "dft", "energy_above_hull_meV_per_atom": 5, "magnetic_order": "ferromagnetic", "kind_of_order_is_decided_in_this_method": false}, "notes_on_the_results": {"notes": ["The conduction band comes within 0.02 eV of its bottom at the zone-boundary point k = (0, 0, 1) too.", "Electrons, whose edge lies at the zone-boundary point k = (0.5, 0, 0.5): 760 mₑ in the ab plane and 1400 along c, with a harmonic mean of 890. Their band comes within 0.02 eV of that edge at the zone-boundary point k = (0, 0, 1), where the gap counts as direct. Their density-of-states mass, that of one band with both spins which would hold as many carriers as all their valleys do, is 31.9 mₑ. At the edge's own wavevector, the next band of its spin lies 0.26 eV higher. Among the states within 0.1 eV of the edge, that vertical distance falls to about 0.24 eV. The other spin's edge lies about 1.01 eV higher.", "Holes, whose edge lies at the zone-boundary point k = (0, 0, 1): 570 mₑ in the ab plane and 380 along c, with a harmonic mean of 490. Their density-of-states mass, that of one band with both spins which would hold as many carriers as all their valleys do, is 28.8 mₑ. At the edge's own wavevector, the next band of its spin lies 0.19 eV lower. Among the states within 0.1 eV of the edge, that vertical distance falls to about 0.16 eV. The other spin's edge lies about 3.39 eV lower.", "HSE06 puts the valence top at zone-boundary point k = (0.5, 0, 0.5), so the holes' masses may differ from these.", "The gap of these bands, 1.85 eV, is well under HSE06's, 3.44, so their edges may be other states than the real ones, or have other shapes.", "The remaining notes are on the crystal's structure and ground state.", "The magnetic order is undecided, since the lowest states are too close to rank with confidence.", "An order of the f orbitals strains the crystal by up to 0.4% and shifts atoms by up to 0.03 Å, which is averaged out in the structure that is given."], "on_the_method": {"known_error": "We have no test on magnets or on bands as narrow as its electrons' and holes', whose masses depend strongly on the functional and the U, and whose real carriers often hop as small polarons."}}, "run_times": {"this_property": ["r²SCAN+U single point with band energies, 5 runs (12 atoms, 300 k-points, spin-polarised): from 37 s (bands at 320 k-points) to 2.6 min (bands at 170 k-points) on 16 vCPUs, summing to 7.4 min.", "BoltzTraP2, band interpolation and Boltzmann transport (12 atoms, 4 bands, 170 irreducible k-points): 4 s on 4 vCPUs (AMD EPYC).", "Together these used 2.0 vCPU-hours."]}}